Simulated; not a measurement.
{"formula": "MnRh", "space_group": "Pm-3m", "property": "surface energy and work function", "of": {"face": "(1 1 1)", "termination": "half a plane of Rh, with Mn at 0.88 Å beneath it as cut"}, "method": {"name": "r²SCAN on a slab", "program": "dft", "known_error": "In our r²SCAN tests on four faces of Fe and Ni, work functions were 0.25 to 1.0 eV too low, and Fe's mean surface energy matched measurement; other magnets' are untested."}, "notes": ["Those differ slightly, which adds to the error of any difference between the runs, and can by itself fail a check.", "The slab was started in the crystal's magnetic order, and no other was tried at the face.", "The surface stress is rough: in our test on one face of a metal, it went from 0.8 to 1.9 N/m with the mesh and the thickness.", "The moments are sizes, for each element's outermost atoms, however deep those lie. Each is within a sphere whose radius is about 0.4 of its atom's shortest bond, so a change in that bond at the face changes the value by that alone.", "The cut leaves half of one plane on each side, and a face that ends in a whole plane can have very different values.", "The cut breaks 37.6 Mn–Rh (2.63 Å), 18.8 Mn–Mn (3.04 Å) and 18.8 Rh–Rh (3.03 Å) bonds per nm², for the two new faces together.", "The slab is bare and stoichiometric. A learned potential (PET-OMat) chose its cut and starting positions, from which r²SCAN relaxed it. A reconstruction may have been missed, and no other thickness was tried.", "The remaining notes are on the crystal's structure and ground state.", "r²SCAN can give a metal moments that are too large, or that the real one lacks, and can choose the wrong order.", "r²SCAN's large moments on Mn made several metals' volumes over 5% too large in our tests."], "caution": "The crystal's structure or ground state is in some doubt; see the notes after the results.", "structure": {"cell": {"a": 3.034}, "sites": [["Mn", "1a", 0, 0, 0], ["Rh", "1b", 0.5, 0.5, 0.5]], "relaxed_in": "r²SCAN", "starting_structure": "a measured one from the Crystallography Open Database", "slab": {"atoms": 32, "thickness_A": 14.0, "surface_cell": {"a": 4.29, "b": 7.43, "gamma": 90.0}}}, "values": {"surface_energy_J_per_m2": 2.25, "work_function_eV": 4.23, "tensile_surface_stress_averaged_over_directions_N_per_m": 1.5, "outer_atoms_move_out_from_slab_middle_A": {"Rh": -0.32}, "moment_within_spheres_of_topmost_atoms_μB": {"Mn": 4.11}, "their_moment_within_spheres_in_the_crystal_μB": {"Mn": 3.9}}, "ground_state": {"method": "r²SCAN", "program": "dft", "energy_above_hull_meV_per_atom": 0, "magnetic_order": "antiferromagnetic", "kind_of_order_is_decided_in_this_method": false}, "notes_on_the_results": {"notes": ["Another cut of this face gives 2.34 J/m², as the mean of its two sides.", "The remaining notes are on the crystal's structure and ground state.", "The magnetic order is undecided, since the lowest states are too close to rank with confidence."]}, "run_times": {"this_property": ["The learned potential PET-OMat, first guess at the structure, which DFT may not use (8 atoms): 11 s on 4 vCPUs (AMD EPYC).", "The learned potential PET-OMat, screening and relaxations of candidate slabs, 3 runs (at most 96 atoms): from 19 s (1 face) to 40 s (7 faces) on 16 vCPUs (Intel Xeon), summing to 79 s.", "r²SCAN relaxation in a fixed cell, 4 runs (spin-polarised, cell with vacuum): from 27 s (16 atoms, 81 k-points, 4 steps) to 2.1 min (32 atoms, 45 k-points, 4 steps) on 16 vCPUs (AMD EPYC), summing to 5.7 min.", "r²SCAN single point, 6 runs (spin-polarised): from 34 s (8 atoms, 1,690 k-points) to 3.1 min (32 atoms, 91 k-points, cell with vacuum) on 16 vCPUs (AMD EPYC), summing to 11 min.", "r²SCAN single point, 2 runs (spin-polarised, cell with vacuum): 67 s (16 atoms, 169 k-points) and 5.3 min (32 atoms, 104 k-points) on 16 vCPUs (AMD EPYC).", "Together these used 6.5 vCPU-hours.", "These runs were for 4 cuts of its faces together."]}}